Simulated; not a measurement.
{"formula": "ZrTi3Fe2", "space_group": "P4/mmm", "property": "magnetocrystalline anisotropy and orbital moments", "method": {"name": "r²SCAN with spin–orbit coupling, in the projected form, by second variation, summed by tetrahedra", "program": "dft", "known_error": "On 20 ferromagnetic metals in our tests, given their measured structures and orders, it had the measured easy direction for 16 and the anisotropy constant within a factor of two for 10, but another order can reverse its sign. r²SCAN has no unique form for spins that can tilt. On 60 random magnets with small cells, in the DFT code but with smearing, older PAW data and coarser k-meshes, the spin–orbit part in its multicollinear form, which we trust less, differed from the projected form's by a median of 21%, and had the other sign for 6. In the projected form, second variation came within 10% of self-consistent runs for 56 of the 58 of those that had both."}, "notes": ["The anisotropy is for 0 K, and includes the dipolar energy. We haven't tested the orbital moments against measurements.", "An element's sites are numbered as they come in the structure.", "The remaining notes are on the crystal's structure and ground state.", "r²SCAN puts the magnetic metals Cr, Fe and Co too low in energy beside many of their compounds, so one that has been made can seem unstable, most of all where that element is among its competing phases.", "r²SCAN can give a metal moments that are too large, or that the real one lacks, and can choose the wrong order."], "values": {"anisotropy_constant_MJ_per_m3": -0.27, "anisotropy_energy_meV_per_magnetic_atom": -0.079, "easy_plane_at_right_angles_to": "c", "direction_is_clear_of_the_k_point_error": true, "spin_magnetisation_T": 0.05, "orbital_moments_μB": {"spins along c": {"Ti1": -0.015, "Ti2": -0.013, "Fe": 0.027}, "spins along a": {"Ti1": -0.015, "Ti2": -0.017, "Fe": 0.029}}}, "structure": {"cell": {"a": 3.036, "c": 10.119}, "sites": [["Zr", "1a", 0, 0, 0], ["Ti", "1d", 0.5, 0.5, 0.5], ["Ti", "2h", 0.5, 0.5, 0.2149], ["Fe", "2g", 0, 0, 0.3521]], "relaxed_in": "r²SCAN", "starting_structure": "a calculated one from the Alexandria database"}, "ground_state": {"method": "r²SCAN", "program": "dft", "energy_above_hull_meV_per_atom": 58, "magnetic_order": "ferrimagnetic"}, "notes_on_the_results": {"notes": ["Spin–orbit coupling is added to the collinear state by second variation. In r²SCAN the spin moments within atomic spheres are Ti1 −0.74, Ti2 −0.52, Fe 1.55 μB. The magnetic atoms are taken to be those of Fe.", "The spins lie in the plane at right angles to c. Along c they cost 0.079 meV per magnetic atom more, so K = −0.271 MJ/m³, to within about 0.016 from the k-points and how they are summed.", "In meV per magnetic atom, the energy along a less that along c is made of −0.077 from spin–orbit coupling in second variation with smearing, +0.003 from removing the smearing and −0.004 from the dipolar fields between the atoms (without a sample's shape). Half the change in each element's spin–orbit energy is Zr −0.053, Ti +0.009, Fe −0.032. That splits what two elements cause together equally between them, and would add up to the first part if second order were exact.", "Orbital moments are means over a site's atoms, projected on orthogonalised (Löwdin) atomic orbitals, in second variation, and positive where parallel to the atom's spin.", "The anisotropy field 2|K|/M would be 13.4 T, but no field, magnetic hardness or energy product is given as a value where μ₀M is under 0.2 T.", "The dipolar part is summed over the spin density of the run without spin–orbit coupling. It leaves out each atom's field on itself, taking an atom to be all the points that lie nearest to it.", "In its projected form, r²SCAN sees the spin density only along the direction that is being tested, so a tilt of the spins away from that direction has no exchange field.", "The finest k-mesh has 3,456 points. The directions' energies are summed on it by tetrahedra, which have no smearing but converge more slowly with the k-mesh. The density, the spin and orbital moments and the elements' shares have a Gaussian smearing of 0.1 eV. The PAW data and the cutoff, of 561 eV, are the defaults of the DFT code."]}, "run_times": {"this_property": ["r²SCAN single point (6 atoms, 432 k-points, spin-polarised): 25 s on 4 vCPUs (Intel Xeon).", "NumPy and SciPy, dipolar sum over the spin density: 4 s on 4 vCPUs (Intel Xeon).", "r²SCAN single point with force-theorem magnetic anisotropy, continued from the converged state (6 atoms, 432 k-points, 3,456-point k-mesh for the non-self-consistent bands, spin-polarised): 2.5 min on 4 vCPUs (Intel Xeon).", "Together these used 12 vCPU-minutes."]}}